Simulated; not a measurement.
{"property": "capture of carriers at a defect's level", "host": "α-Al₂O₃", "formula": "Al2O3", "space_group": "R-3c", "defect": "C on a site of O next to C on a site of O", "symbol": "C_O–C_O", "level": "(-2/-3)", "method": "Every value is calculated by DFT, and not measured, in our plane-wave PAW DFT code. Each is under its method's name: the screened hybrid HSE06; DD-r²SCAN, which is r²SCAN with a share of 1/ε∞ = 0.322 of unscreened exact exchange; the middle-range hybrid HISS; or plain r²SCAN, whose gap is too narrow. The cell has 190 sites, on r²SCAN's lattice, with one mean-value k-point and smooth cutoffs centred on 510 eV (HSE06 and HISS) and 540 eV (DD-r²SCAN and r²SCAN). Each charge's start came from a search of many sites, shapes and spins in r²SCAN and HSE06, on an earlier build. HSE06 relaxed those starts. To find two states that a downhill path joins, one charge's structure is then given the other charge and relaxed. Each method relaxed both states at those spins, and followed each along the line through the minima, with closed shells kept unpolarised. Lower electronic states were searched for at both minima's structures, and not at the other points. The points take a looser SCF tolerance than the default, which moved a test's energy by under 0.2 meV. Where the carrier leaves its orbital on the defect, the difference of the two curves is extended as a straight line. Levels have Kumagai and Oba's correction (Phys. Rev. B 89, 195205), and count from that method's own band edges. The ions beyond the cell are added, as a second vibration that a point charge displaces, to the relaxation energies, Huang–Rhys factors, light, barriers and cross-sections. Cross-sections follow Alkauskas, Yan and Van de Walle (Phys. Rev. B 90, 075202), on each method's anharmonic curves. All take HSE06's electron–phonon coupling with the bands within 26 meV of the edge, uncorrected for the cell's charge, and a point charge's Sommerfeld factor at HSE06's harmonic mean mass. That analysis is by our own code. There is no spin–orbit coupling, dispersion term, vibrational entropy or narrowing of the gap by vibrations.", "lab_check": {"result": "This kind missed most of the marks that were set before it was compared with measurements. Only its levels passed. The figures are HSE06's, mostly for Si, Ge and GaN, and no gate oxide or silicon nitride was checked.", "levels": "Passed in HSE06 and DD-r²SCAN, and missed in the other two. 55 of 57 were found, and missed by 0.13 eV on average (10% of the gap), and by up to 0.67. DD-r²SCAN's missed by 0.13, HISS's by 0.18 and r²SCAN's by 0.28. Differences within a host missed by 0.14 eV, which is 90% of their mean size, though those over 0.2 eV had the right sign in 93% of pairs. The only three in oxides (Ga₂O₃ and ZnO) were all about 0.4 eV too shallow (34 to 71% of their depth). HSE06's gaps of GaN and AlN are 8% too narrow, and the other hybrids' 5 to 16% too wide. Oxides' gaps may be further off.", "relaxation_energies": "Missed. 20 were too large by 0.17 eV on average (53% of the measured mean), as an offset and not a factor, and the other hybrids' were larger still. In GaN about 0.07 eV of that comes from how the measured ones are defined. Changes within a host were good to 28%, and those over 0.1 eV had the right sign in 96% of pairs. Ten phonon energies were 37% too low, largely as they leave out the ions beyond the cell.", "light": "Missed. All 16 energies were too low, by 0.45 eV on average (17%; DD-r²SCAN's missed by 12% and HISS's by 11%) and by up to 1.3 in ZnO, though changes over 0.2 eV within a host all had the right sign. Ten widths in GaN were within 11% on average, but their order was unreliable.", "cross_sections": "Missed badly. 30 of 44 got a value. The 16 that release under three times their relaxation energy were off by a median factor of 10, and by up to 10⁵. The other 14 were off by a median factor of about 6,000, and by up to 10¹⁰ or more, nearly all too low, as were all 7 at attractive centres.", "barriers": "Missed. The cross-sections' own had a value for only 11, which missed by 0.02 eV on average, or as much as their size. Of the 16 classical barriers on the curves, 8 were under 0.1 eV, and the rest were 0.12 to 2.3 eV. So a high barrier or a small cross-section here doesn't show that the real capture is slow."}, "known_error": "A random sample, of 69 levels of 25 defects, was repeated in HSE06 in a cell about twice as large, at one k-point. In gaps over 2 eV the levels moved by 0.3% of the gap on average, the relaxation energies by 1.5% of their mean and the barriers by 5% of theirs. In narrower gaps those were 1.3%, 7% and 27%, the last mostly in a few cases. Cross-sections typically moved under twofold, but at worst by over 10⁵ (in Ge). By the later, fuller set of those repeats, about one in nine distances between the minima, and one in seven Huang–Rhys factors, moved by 10% or more. Searching 26 crossings in all coordinates changed their barriers by about 20% of their mean, and lowered 5 by over 0.1 eV. In a small cell, VASP's HSE06 repeated 172 sums of the two relaxation energies to 0.3% of their mean in the wider gaps, and to 0.5% in the narrower. In one more it ended in another electronic state, and was 55% higher. A barrier that rests on an extended curve is rough. Searching 61 defects again, with three times the random moves, found a lower state at 7 of their 183 stable charges (4%).", "definitions": "Q is the mass-weighted distance along the straight line from the higher charge's minimum (x = 0) to the lower's (x = 1). A charge's relaxation energy is its energy at the other's structure above its own minimum. Its phonon energy is from the cell's curvature along Q about that minimum, and its Huang–Rhys factor counts the phonons in its relaxation. A barrier on the curves is the least classical energy at which the two states meet, with the carrier at its band's edge. Tunnelling or a crossing off the line can make a real activation energy far lower, and a repulsive centre's field adds to it. Marcus's is (released − λ)²/4λ, for the mean relaxation energy λ, where the two are within twofold. A capture is inverted if it releases more than the final charge's relaxation energy. Light's energies are vertical ones, between the level and that band's edge. They're given where they lie in the gap and both charges keep the carrier on the defect, and don't show that it glows. A width is at half height, for a Gaussian. It takes one vibration along the line for all those in the cell, and so is narrower than they would give wherever soft and stiff ones both take part. A cross-section is for direct capture by many phonons alone, into one final structure, and is the coefficient over √(3kT/m), with the density-of-states mass. It leaves out capture through excited or hydrogen-like states, other vibrations, Auger capture and light, so a real one can be far larger. The carrier is taken to be in its band, though many oxides trap holes by themselves. A host's atom between the sites, with an empty site beside it, has sometimes just swung aside by about 1 Å, with its bonds whole. A small v is a vacancy.", "notes_with_values_in_HSE06_unless_they_name_another_method": ["Some of these results are doubtful; see the notes after them."], "band_gap_eV": {"HSE06": 8.11, "DD-r²SCAN": 10.15, "HISS": 9.45, "r²SCAN": 7.15}, "level_above_valence_band_eV": {"HSE06": 5.31, "DD-r²SCAN": 6.31, "HISS": 5.94, "r²SCAN": 4.46}, "distance_between_the_minima_u½Å": {"HSE06": 2.72, "DD-r²SCAN": 2.74, "HISS": 2.83, "r²SCAN": 2.49}, "longest_move_of_an_atom_Å": {"HSE06": 0.32, "DD-r²SCAN": 0.33, "HISS": 0.34, "r²SCAN": 0.29}, "part_of_each_relaxation_energy_from_ions_beyond_the_cell_eV": 0.39, "states": [{"charge": -2, "net_spin_μB": 0, "structure_in_HSE06": "One Al lies between the sites, with 3 O at 1.80 to 1.82 Å and 2 C at 2.02 to 2.04 Å. One C lies 0.43 Å from a 4-fold site of O, with 5 Al at 1.89 to 2.08 Å and 1 C at 2.05 Å. One C lies 0.43 Å from a 4-fold site of O, with 5 Al at 1.91 to 2.26 Å and 1 C at 2.05 Å. A 6-fold site of Al is empty, 1.29 Å from the Al, 3.18 Å from the C and 3.16 Å from the C.", "relaxation_energy_eV": {"HSE06": 1.7, "DD-r²SCAN": 1.82, "HISS": 1.87, "r²SCAN": 1.55}, "phonon_energy_meV": {"HSE06": 40, "DD-r²SCAN": 42, "HISS": 42, "r²SCAN": 40}, "Huang_Rhys_factor": {"HSE06": 36.0, "DD-r²SCAN": 38.0, "HISS": 39.0, "r²SCAN": 33.0}}, {"charge": -3, "net_spin_μB": 1, "structure_in_HSE06": "One Al lies between the sites, with 3 O at 1.82 to 1.87 Å and 2 C at 2.05 to 2.09 Å. One C lies on a 4-fold site of O, with 5 Al at 1.92 to 2.09 Å. One C lies on a 4-fold site of O, with 5 Al at 1.91 to 2.05 Å. A 6-fold site of Al is empty, 1.51 Å from the Al, 3.34 Å from the C and 3.31 Å from the C.", "relaxation_energy_eV": {"HSE06": 2.67, "DD-r²SCAN": 2.82, "HISS": 2.97, "r²SCAN": 2.36}, "phonon_energy_meV": {"HSE06": 52, "DD-r²SCAN": 53, "HISS": 53, "r²SCAN": 53}, "Huang_Rhys_factor": {"HSE06": 48.0, "DD-r²SCAN": 50.0, "HISS": 53.0, "r²SCAN": 41.0}}], "electron_capture": {"reaction": "C_O–C_O(-2) + e⁻ → C_O–C_O(-3)", "centre": "repulsive", "energy_released_eV": {"HSE06": 2.8, "DD-r²SCAN": 3.84, "HISS": 3.5, "r²SCAN": 2.69}, "barrier_on_the_curves_eV": {"HSE06": 0.0, "DD-r²SCAN": 0.07, "HISS": 0.02, "r²SCAN": 0.01}, "Marcus's_barrier_eV": {"HSE06": 0.04, "DD-r²SCAN": 0.25, "HISS": 0.12, "r²SCAN": 0.07}, "emitted_light_eV": {"HSE06": 0.13, "DD-r²SCAN": 1.02, "HISS": 0.53, "r²SCAN": 0.32}, "absorbed_light_that_frees_the_carrier_eV": {"HSE06": 4.5, "DD-r²SCAN": 5.66, "HISS": 5.37, "r²SCAN": 4.24}, "doubts_on_the_cross_section": "The coupling along the line is very weak, as it is where symmetry forbids it, so other vibrations, or a band just past the edge, may carry the capture.", "direct_multiphonon_cross_section_at_300_K_cm²": {"HSE06": 2.1e-21, "DD-r²SCAN": 3.9e-22, "HISS": 1.5e-21, "r²SCAN": 1.6e-21}, "its_range_among_the_hybrids_in_decades": 0.7, "in_HSE06": {"coupling_eV_per_u½Å": 0.0014, "coupling_taken_at": "C_O–C_O(-3)", "Sommerfeld_factor_at_300_K": 0.00023, "coefficient_at_300_K_cm³_per_s": 3.9e-14, "cross_section_cm²": {"150 K": 1.8e-22, "450 K": 5.8e-21}, "its_activation_energy_near_300_K_eV": 0.07}}, "hole_capture": {"reaction": "C_O–C_O(-3) + h⁺ → C_O–C_O(-2)", "centre": "attractive", "energy_released_eV": {"HSE06": 5.31, "DD-r²SCAN": 6.31, "HISS": 5.94, "r²SCAN": 4.46}, "barrier_rests_on_an_extended_curve_in": "DD-r²SCAN", "barrier_on_the_curves_eV": {"HSE06": "not found, as too few points count", "DD-r²SCAN": "over 2.5", "HISS": "not found, as too few points count", "r²SCAN": "not found, as too few points count"}, "Marcus's_barrier_eV": {"HSE06": 1.12, "DD-r²SCAN": 1.72, "HISS": 1.28, "r²SCAN": 0.8}, "emitted_light_eV": {"HSE06": 3.61, "DD-r²SCAN": 4.49, "HISS": 4.08, "r²SCAN": 2.91}, "its_width_at_0_K_eV": {"HSE06": 0.67, "DD-r²SCAN": 0.69, "HISS": 0.69, "r²SCAN": 0.66}, "absorbed_light_that_frees_the_carrier_eV": {"HSE06": 7.99, "DD-r²SCAN": 9.13, "HISS": 8.91, "r²SCAN": 6.83}, "doubts_on_the_cross_section": "The coupling along the line is very weak, as it is where symmetry forbids it, so other vibrations, or a band just past the edge, may carry the capture. An attractive centre often captures much faster through its hydrogen-like states.", "direct_multiphonon_cross_section_at_300_K_cm²": {"DD-r²SCAN": "under 1e-24"}, "in_HSE06": {"coupling_eV_per_u½Å": 0.0013, "coupling_taken_at": "C_O–C_O(-2)", "Sommerfeld_factor_at_300_K": 46.0}}, "agreement_between_methods": {"the_level_lies": {"in the gap's upper half": "HSE06, DD-r²SCAN, HISS and r²SCAN"}, "the_electron's_capture_is": {"inverted": "HSE06, DD-r²SCAN, HISS and r²SCAN"}, "the_hole's_capture_is": {"inverted": "HSE06, DD-r²SCAN, HISS and r²SCAN"}, "range_of_λ_among_the_hybrids_as_percent_of_its_mean": 10}, "atoms_in_HSE06": {"orbital_that_takes_the_carrier": "By Löwdin's projections at x = 0.5 and one k-point, which can make like atoms differ, it has 37% on C1 (mostly p), 35% on C2 (mostly p) and 6% on Al6 (mostly p), and 1% on the half of the atoms that is furthest from the defect.", "bonds_and_near_distances_that_change_most_Å_from_-2_to_-3": ["C1–C2 2.05 → 2.65", "Al8–C2 2.264 → 2.009", "Al7–C2 2.150 → 1.972", "Al6–C1 2.084 → 1.921", "Al2–O7 1.914 → 2.018", "O8–Al2 2.067 → 1.966", "Al2–O9 1.830 → 1.906"], "columns": "atom | place at x = 0, in Å from the defect's middle | move to x = 1, in Å | moments at x = 0 and 1, in μB | Bader charges likewise", "nearest_atoms": ["Al1 | 0.18 0.27 -0.48 | 0.00 0.01 0.23 | 0.00 0.04 | 2.54 2.52", "C1 | 0.63 -0.90 1.13 | 0.28 -0.14 0.06 | 0.00 0.34 | -2.38 -2.68", "C2 | -1.06 0.25 1.11 | -0.22 0.19 0.05 | 0.00 0.27 | -2.34 -2.78", "O1 | -0.72 -1.17 -1.09 | 0.02 0.05 0.09 | 0.00 0.01 | -1.74 -1.75", "O2 | 1.94 0.35 -0.92 | -0.01 -0.02 0.01 | 0.00 0.00 | -1.74 -1.74", "O3 | -0.43 1.93 -0.93 | 0.00 0.00 0.03 | 0.00 0.00 | -1.75 -1.75", "Al2 | 0.38 0.53 2.34 | -0.10 -0.14 -0.05 | 0.00 0.04 | 2.53 2.52", "Al3 | -2.17 -1.14 0.38 | 0.03 0.05 0.05 | 0.00 0.01 | 2.54 2.54", "Al4 | 0.22 -2.43 -0.10 | 0.07 0.01 0.02 | 0.00 0.02 | 2.56 2.56", "Al5 | 0.15 -2.26 2.54 | 0.04 -0.03 0.00 | 0.00 0.02 | 2.56 2.56", "Al6 | 2.58 -0.93 0.40 | 0.08 -0.03 0.01 | 0.00 0.06 | 2.55 2.54", "O4 | 1.04 -0.95 -3.20 | -0.01 0.00 -0.01 | 0.00 0.00 | -1.71 -1.71", "O5 | -1.29 0.38 -3.20 | 0.00 0.00 -0.01 | 0.00 0.00 | -1.71 -1.71", "O6 | 1.04 1.72 -3.21 | 0.00 0.00 -0.01 | 0.00 0.00 | -1.71 -1.71", "Al7 | -2.09 1.69 -0.12 | -0.05 0.01 0.02 | 0.00 0.03 | 2.56 2.55", "Al8 | -2.03 1.70 2.56 | -0.01 0.02 -0.04 | 0.00 0.03 | 2.56 2.56", "O7 | 1.25 1.88 1.29 | -0.02 -0.04 -0.04 | 0.00 0.00 | -1.74 -1.75", "O8 | -0.46 -0.87 3.61 | -0.01 -0.02 -0.03 | 0.00 0.00 | -1.74 -1.75", "O9 | 1.78 0.46 3.51 | -0.03 -0.02 -0.01 | 0.00 0.00 | -1.74 -1.74"]}, "curves_in_HSE06": {"columns": "x | Q in u½Å | the cell's energy in eV above its own minimum, of C_O–C_O(-2) | of C_O–C_O(-3). Brackets mark a point that the curve leaves out, as one charge's electrons are changing their state there or before it, and a dash one that wasn't obtained.", "points": ["-1.07 | -2.92 | 2.700 | –", "-0.86 | -2.34 | 1.476 | –", "-0.61 | -1.67 | 0.652 | (4.607)", "-0.33 | -0.89 | 0.162 | 3.838", "0.00 | 0.00 | 0.000 | 2.280", "0.25 | 0.68 | 0.084 | 1.303", "0.50 | 1.36 | 0.327 | 0.586", "0.75 | 2.04 | 0.732 | 0.148", "1.00 | 2.72 | 1.304 | 0.000", "1.24 | 3.39 | 2.038 | 0.144", "1.50 | 4.08 | 2.988 | 0.605", "1.75 | 4.77 | 4.150 | 1.407", "2.02 | 5.49 | (5.604) | 2.612"]}, "host_crystal": {"primitive_cell_Å": ["-4.7596 0.0000 0.0000", "2.3798 -4.1219 0.0000", "-2.3798 1.3740 4.3321"], "supercell_matrix": [[-2, -3, -1], [0, 2, -1], [3, 0, -1]], "nearest_image_Å": 12.7, "means_over_directions_in_r²SCAN": {"optical_permittivity": 3.1, "static_permittivity": 10.1, "mean_longitudinal_optical_phonon_meV": 108}, "masses_of_one_band_and_valley_in_HSE06": {"electron": {"density_of_states": 0.38, "harmonic_mean": 0.38}, "hole": {"density_of_states": 2.1, "harmonic_mean": 0.9}}}, "notes_on_the_results": {"notes_with_values_in_HSE06_unless_they_name_another_method": ["This C_O–C_O(-2) lies 0.94 eV above the lowest that was found at that charge, and so is metastable. The level between the two charges' lowest states is at 6.25 eV from the valence band's edge.", "At the other charge's structure C_O–C_O(-2) has a lower electronic state than the one whose values are given: by 0.19 eV in DD-r²SCAN (net spin 0 μB), 0.13 eV in HISS (net spin 0 μB) and 0.05 eV in r²SCAN (net spin 0 μB).", "C_O–C_O(-3) is never the lowest charge (a negative U), by at least 0.20 eV: -2 and -4 are equal at 6.05 eV from the valence band's edge."]}, "run_times": ["HSE06 relaxation and search for lower electronic states in our DFT code, 4 runs (190 atoms): 18 to 30 s each on one H100.", "HSE06 in our DFT code: both charges' relaxations, the points of both curves, and the searches for lower electronic states (190 atoms): 162 s on one H100.", "HSE06 relaxation of the perfect supercell, and band edges in the primitive cell, in our DFT code (190 atoms): 22 s on one H200.", "HSE06 electron–phonon couplings with the band edges in our DFT code (190 atoms): 103 s on one H100.", "DD-r²SCAN in our DFT code: both charges' relaxations, the points of both curves, and the searches for lower electronic states (190 atoms): 230 s on one H100.", "DD-r²SCAN relaxation of the perfect supercell, and band edges in the primitive cell, in our DFT code (190 atoms): 14 s on one H200.", "HISS in our DFT code: both charges' relaxations, the points of both curves, and the searches for lower electronic states (190 atoms): 298 s on one H100.", "HISS relaxation of the perfect supercell, and band edges in the primitive cell, in our DFT code (190 atoms): 28 s on one H200.", "r²SCAN in our DFT code: both charges' relaxations, the points of both curves, and the searches for lower electronic states (190 atoms): 597 s on 32 vCPUs (Intel Xeon 6975P-C).", "r²SCAN relaxation of the perfect supercell, and band edges in the primitive cell, in our DFT code (190 atoms): 12 s on 32 vCPUs (AMD EPYC)."]}